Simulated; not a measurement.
{"material": "TiPt₈ on InGaP₂(001)", "family": "metallic compounds on III–V and II–VI semiconductors", "design": {"semiconductor": "InGaP2", "face": "(001)", "contact": "TiPt8"}, "name": "TiPt₈ on InGaP₂(001)", "semiconductor": "InGaP2", "semiconductor_face": "(001)", "contact": "TiPt8", "contact_structure": "relaxed from COD 1522696", "contact_space_group": "I4/mmm", "spin": "none, so any magnetic order is left out", "terminating_element": null, "segregated_element": null, "method": "Periodic cells of alternating semiconductor and contact, each with two interfaces and its own orientation of the contact, which takes the strain. The learned potential PET-MAD chose each cell's endings and arrangement. Our DFT code then relaxed all but the semiconductor's middle in r²SCAN (PAW, 480 eV). A barrier joins r²SCAN's Fermi level to the bulk's HSE06 band edges through the electrostatic potential in that middle, with spin–orbit coupling in the valence edge. It and the interface energy are means of the cell's two interfaces. The interface energy is against the bulk semiconductor and the strained contact, whose strain energy is the learned potential's, at the chemical potentials given, which are in the middle of any range that is left free, and against the pure element for any added atoms. That with no reservoir has each cell at the potentials that favour it least, of those that the two crystals allow with the difference between the two mixed elements held as given. A relaxation has settled once its forces are under 0.12 eV/Å and the next step promises under 0.03 eV, or once they are under 0.35 eV/Å and two steps have gained under 0.03 eV.", "check_against_measurements": {"summary": "This method failed its comparison with measurements on such contacts. Against 47 published barriers of cleanly laid contacts on III–V crystals, nearly all pure metals and two on an antimony-covered face, it was 0.30 eV off (root mean square), and 0.19 eV too low on average. The difference between two contacts on one crystal was 0.22 eV off, which is worse than the 0.17 eV of predicting none, though the difference between two semiconductors under one metal did beat that. These compounds, the ordered alloys and interface energies are unchecked. So these values are this method's, and aren't known to be a real contact's.", "properties": {}}, "notes": ["every interface is clean and at 0 K; the search lets the outer 3 to 4 Å of each crystal mix, which for a reactive metal can take up most or all of the contact, as that may be only 11 Å thick", "the search is short and can miss the lowest arrangement, and the barriers have no image lowering or band bending", "the k-mesh is shifted to leave out the zone's centre, so states at a band's very edge aren't sampled; a negative barrier means that the Fermi level lies in the band, and its size is rough", "VASP supplied the band edges' small steps from the k-mesh to the true extrema, and the spin–orbit shift", "the two mixed elements' chemical potentials differ as the energies of formation of InP and GaP do, or as nearly as the contact allows", "InGaP₂ is an ordered crystal, which stands for the alloy with equal parts"], "caution": "Some of these results are doubtful; see the notes after them.", "electron_barrier_eV": 0.88, "hole_barrier_eV": 0.85, "hse06_band_gap_eV": 1.73, "interface_energy_J_per_m2": 0.07, "interface_energy_with_no_reservoir_J_per_m2": 0.32, "values_are": "means over the cells", "cells_without_a_result": 0, "barrier_standard_error_eV": 0.18, "barrier_standard_error_is": "from the difference between a cell's two interfaces", "chemical_potentials_against_the_elements_eV": {"In": -0.35, "Ga": -0.64, "P": -0.35, "Ti": -2.2, "Pt": -0.28}, "cells": [{"contact_face": "(110)", "contact_strains_percent": [2.4, 1.6], "area_angstrom2": 96.1, "formula": "Ga24In24P54Pt94Ti12", "electron_barrier_eV": 0.75, "hole_barrier_eV": 0.99, "interface_energy_J_per_m2": 0.17, "rough_electron_barriers_at_the_semiconductors_upper_and_lower_faces_from_the_field_in_its_middle_eV": [0.54, 0.95], "k_mesh": [4, 2, 1], "largest_force_eV_per_angstrom": 0.091, "relaxation_settled": true, "thickest_mixed_layer_angstrom": 1.2, "contact_atoms": 106, "contact_atoms_over_3.6_angstrom_from_the_semiconductors": 65, "structure_from_the_learned_potential": {"lattice_angstrom": [[8.004, 0.0, 0.0], [0.0, 12.006, 0.0], [2.932, 2.726, 41.031]], "species": ["Ti", "Ti", "Ti", "Ti", "Pt", "Pt", "Pt", "Pt", "Pt", "Pt", "Pt", "Pt", "P", "P", "P", "Pt", "P", "P", "P", "Pt", "Pt", "Pt", "Pt", "Pt", "Pt", "Pt", "Pt", "Pt", "In", "In", "In", "In", "In", "In", "P", "P", "P", "P", "P", "P", "Ga", "Ga", "Ga", "Ga", "Ga", "Ga", "P", "P", "P", "P", "P", "P", "In", "In", "In", "In", "In", "In", "P", "P", "P", "P", "P", "P", "Ga", "Ga", "Ga", "Ga", "Ga", "Ga", "P", "P", "P", "P", "P", "P", "In", "In", "In", "In", "In", "In", "P", "P", "P", "P", "P", "P", "Ga", "Ga", "Ga", "Ga", "Ga", "Ga", "P", "P", "P", "P", "P", "P", "In", "In", "In", "In", "In", "In", "P", "P", "P", "P", "P", "P", "Ga", "Ga", "Ga", "Ga", "Ga", "Ga", "P", "P", "P", "P", "P", "P", "Pt", "Pt", "Pt", "Pt", "Pt", "Pt", "Pt", "Pt", "Pt", "Pt", "Pt", "Pt", "Pt", "Pt", "Pt", "Pt", "Pt", "Pt", "Pt", "Pt", "Ti", "Ti", "Ti", "Ti", "Pt", "Pt", "Pt", "Pt", "Pt", "Pt", "Pt", "Pt", "Pt", "Pt", "Pt", "Pt", "Pt", "Pt", "Pt", "Pt", "Pt", "Pt", "Pt", "Pt", "Pt", "Pt", "Pt", "Pt", "Ti", "Ti", "Ti", "Ti", "Pt", "Pt", "Pt", "Pt", "Pt", "Pt", "Pt", "Pt", "Pt", "Pt", "Pt", "Pt", "Pt", "Pt", "Pt", "Pt", "Pt", "Pt", "Pt", "Pt", "Pt", "Pt", "Pt", "Pt", "Pt", "Pt", "Pt", "Pt", "Pt", "Pt", "Pt", "Pt"], "cartesian_positions_angstrom": [[0.976, 7.247, -14.787], [5.131, 7.275, -14.71], [7.105, 1.237, -14.657], [3.029, 1.265, -14.63], [7.1, 9.218, -14.642], [1.031, 11.328, -14.602], [1.03, 3.212, -14.561], [5.114, 3.196, -14.533], [7.052, 5.386, -14.535], [5.078, 11.309, -14.475], [3.063, 5.393, -14.47], [3.104, 9.049, -14.482], [2.856, 7.207, -12.973], [4.298, 10.074, -12.678], [7.739, 10.297, -12.694], [3.104, 3.217, -12.513], [5.219, 2.228, -12.506], [7.055, 6.437, -12.526], [0.448, 3.044, -12.376], [1.064, 0.915, -12.341], [1.167, 5.184, -12.254], [1.994, 10.327, -12.222], [4.691, 6.114, -12.197], [3.75, 0.396, -12.177], [6.094, 8.602, -12.12], [6.457, 0.186, -12.092], [0.916, 7.872, -11.898], [6.454, 4.035, -11.76], [2.33, 1.794, -10.124], [6.004, 10.288, -9.988], [1.813, 6.155, -9.881], [6.318, 1.908, -9.903], [5.824, 5.752, -9.751], [1.913, 9.665, -9.748], [4.189, 1.997, -8.409], [0.305, 2.0, -8.386], [4.011, 10.008, -8.365], [3.81, 6.024, -8.299], [7.863, 6.02, -8.274], [7.917, 10.036, -8.282], [0.093, 0.035, -7.02], [0.036, 3.974, -7.036], [-0.101, 8.036, -6.988], [4.058, 12.016, -7.05], [3.99, 3.968, -7.039], [3.962, 8.048, -7.008], [6.058, 0.009, -5.731], [6.011, 3.991, -5.743], [5.935, 7.999, -5.686], [2.074, 12.009, -5.712], [2.014, 3.995, -5.71], [1.945, 8.012, -5.723], [6.003, 10.005, -4.164], [6.003, 2.001, -4.164], [6.003, 6.003, -4.164], [2.001, 10.005, -4.164], [2.001, 2.001, -4.164], [2.001, 6.003, -4.164], [8.004, 10.005, -2.616], [0.0, 2.001, -2.616], [0.0, 6.003, -2.616], [4.002, 10.005, -2.616], [4.002, 2.001, -2.616], [4.002, 6.003, -2.616], [0.0, 0.0, -1.308], [0.0, 4.002, -1.308], [0.0, 8.004, -1.308], [4.002, 12.006, -1.308], [4.002, 4.002, -1.308], [4.002, 8.004, -1.308], [6.003, 0.0, 0.0], [6.003, 4.002, 0.0], [6.003, 8.004, 0.0], [2.001, 12.006, 0.0], [2.001, 4.002, 0.0], [2.001, 8.004, 0.0], [6.003, 10.005, 1.549], [6.003, 2.001, 1.549], [6.003, 6.003, 1.549], [2.001, 10.005, 1.549], [2.001, 2.001, 1.549], [2.001, 6.003, 1.549], [8.004, 10.005, 3.098], [0.0, 2.001, 3.098], [0.0, 6.003, 3.098], [4.002, 10.005, 3.098], [4.002, 2.001, 3.098], [4.002, 6.003, 3.098], [0.0, 0.0, 4.406], [0.0, 4.002, 4.406], [0.0, 8.004, 4.406], [4.002, 12.006, 4.406], [4.002, 4.002, 4.406], [4.002, 8.004, 4.406], [6.004, -0.006, 5.718], [6.004, 3.996, 5.719], [6.004, 7.999, 5.718], [2.001, 12.0, 5.718], [2.001, 3.996, 5.719], [2.001, 7.999, 5.718], [1.998, 10.0, 7.256], [6.002, 10.0, 7.256], [6.002, 1.995, 7.257], [6.002, 6.0, 7.256], [1.999, 6.0, 7.257], [1.999, 1.995, 7.257], [4.0, 9.992, 8.813], [4.001, 5.989, 8.812], [4.0, 1.989, 8.812], [-0.001, 5.991, 8.813], [-0.002, 1.987, 8.814], [-0.003, 9.992, 8.817], [-0.001, 3.989, 10.081], [4.001, 3.989, 10.082], [4.004, 11.996, 10.083], [4.003, 7.987, 10.084], [0.001, 7.987, 10.088], [0.002, 11.996, 10.089], [1.998, 3.982, 11.466], [6.001, 3.982, 11.466], [5.998, 8.003, 11.495], [2.002, 8.003, 11.495], [5.998, 11.969, 11.496], [2.004, 11.969, 11.496], [1.996, 5.958, 12.737], [6.0, 5.958, 12.737], [1.995, 2.007, 12.738], [6.0, 2.007, 12.738], [6.0, 9.985, 12.761], [1.999, 9.985, 12.761], [3.998, 3.98, 12.827], [-0.003, 3.981, 12.83], [-0.002, 0.023, 12.856], [-0.003, 7.938, 12.858], [4.0, 0.024, 12.864], [3.999, 7.937, 12.864], [6.001, 11.916, 14.79], [1.996, 11.917, 14.79], [6.0, 8.055, 14.791], [1.995, 8.055, 14.79], [3.999, 5.884, 14.84], [4.0, 2.08, 14.84], [-0.003, 2.079, 14.84], [-0.003, 5.886, 14.84], [-0.004, 9.984, 14.832], [3.998, 9.984, 14.832], [5.999, 3.982, 14.933], [1.997, 3.982, 14.933], [-0.004, 3.982, 16.74], [3.998, 3.982, 16.74], [1.996, 9.986, 16.683], [5.998, 9.986, 16.684], [1.998, 2.002, 16.747], [6.0, 2.003, 16.748], [3.998, 8.018, 16.699], [-0.004, 8.018, 16.7], [1.998, 5.961, 16.747], [5.999, 5.961, 16.748], [3.998, 11.954, 16.7], [-0.004, 11.953, 16.701], [1.998, 11.953, 18.722], [5.997, 11.954, 18.722], [3.998, 5.968, 18.734], [-0.002, 5.969, 18.734], [1.997, 8.019, 18.722], [5.998, 8.018, 18.722], [3.997, 1.995, 18.738], [-0.003, 1.996, 18.738], [1.998, 3.98, 18.777], [5.998, 3.982, 18.777], [3.996, 9.986, 18.734], [-0.004, 9.987, 18.734], [3.998, 3.98, 20.638], [-0.003, 3.982, 20.635], [5.995, 9.984, 20.613], [1.997, 9.983, 20.62], [1.997, 2.03, 20.643], [5.999, 2.033, 20.642], [3.997, 8.038, 20.627], [-0.007, 8.041, 20.624], [1.999, 5.929, 20.638], [6.001, 5.931, 20.638], [3.997, 11.931, 20.631], [-0.01, 11.937, 20.625], [1.99, 3.988, 22.526], [6.008, 3.986, 22.527], [4.003, 9.983, 22.501], [-0.018, 9.987, 22.492], [4.006, 2.017, 22.547], [-0.011, 2.019, 22.55], [6.004, 7.995, 22.526], [1.989, 7.994, 22.521], [3.998, 5.954, 22.543], [0.0, 5.958, 22.544], [5.997, 11.968, 22.534], [1.992, 11.971, 22.521], [4.032, 11.952, 24.515], [-0.017, 11.955, 24.517], [6.008, 5.965, 24.567], [1.983, 5.961, 24.56], [4.009, 8.011, 24.519], [-0.025, 8.004, 24.559], [6.017, 1.996, 24.586], [1.972, 2.05, 24.521], [4.016, 4.0, 24.579], [-0.021, 3.974, 24.625], [6.009, 9.962, 24.557], [1.968, 9.981, 24.505]]}, "structure_relaxed_in_r2scan": {"lattice_angstrom": [[8.004, 0.0, 0.0], [0.0, 12.006, 0.0], [2.942, 2.763, 40.97]], "species": ["Ti", "Ti", "Ti", "Ti", "Pt", "Pt", "Pt", "Pt", "Pt", "Pt", "Pt", "Pt", "P", "P", "P", "Pt", "P", "P", "P", "Pt", "Pt", "Pt", "Pt", "Pt", "Pt", "Pt", "Pt", "Pt", "In", "In", "In", "In", "In", "In", "P", "P", "P", "P", "P", "P", "Ga", "Ga", "Ga", "Ga", "Ga", "Ga", "P", "P", "P", "P", "P", "P", "In", "In", "In", "In", "In", "In", "P", "P", "P", "P", "P", "P", "Ga", "Ga", "Ga", "Ga", "Ga", "Ga", "P", "P", "P", "P", "P", "P", "In", "In", "In", "In", "In", "In", "P", "P", "P", "P", "P", "P", "Ga", "Ga", "Ga", "Ga", "Ga", "Ga", "P", "P", "P", "P", "P", "P", "In", "In", "In", "In", "In", "In", "P", "P", "P", "P", "P", "P", "Ga", "Ga", "Ga", "Ga", "Ga", "Ga", "P", "P", "P", "P", "P", "P", "Pt", "Pt", "Pt", "Pt", "Pt", "Pt", "Pt", "Pt", "Pt", "Pt", "Pt", "Pt", "Pt", "Pt", "Pt", "Pt", "Pt", "Pt", "Pt", "Pt", "Ti", "Ti", "Ti", "Ti", "Pt", "Pt", "Pt", "Pt", "Pt", "Pt", "Pt", "Pt", "Pt", "Pt", "Pt", "Pt", "Pt", "Pt", "Pt", "Pt", "Pt", "Pt", "Pt", "Pt", "Pt", "Pt", "Pt", "Pt", "Ti", "Ti", "Ti", "Ti", "Pt", "Pt", "Pt", "Pt", "Pt", "Pt", "Pt", "Pt", "Pt", "Pt", "Pt", "Pt", "Pt", "Pt", "Pt", "Pt", "Pt", "Pt", "Pt", "Pt", "Pt", "Pt", "Pt", "Pt", "Pt", "Pt", "Pt", "Pt", "Pt", "Pt", "Pt", "Pt"], "cartesian_positions_angstrom": [[0.994, 7.207, -14.811], [5.116, 7.254, -14.709], [7.075, 1.171, -14.679], [3.033, 1.221, -14.656], [7.125, 9.157, -14.585], [0.993, 11.308, -14.588], [1.034, 3.189, -14.538], [5.122, 3.179, -14.545], [7.059, 5.347, -14.502], [5.043, 11.299, -14.448], [3.06, 5.348, -14.52], [3.106, 9.02, -14.453], [2.822, 7.173, -13.0], [4.28, 10.074, -12.646], [7.702, 10.304, -12.691], [3.139, 3.26, -12.549], [5.228, 2.22, -12.514], [7.054, 6.457, -12.522], [0.488, 3.062, -12.34], [1.028, 0.926, -12.364], [1.214, 5.215, -12.304], [1.96, 10.347, -12.234], [4.634, 6.055, -12.21], [3.756, 0.4, -12.157], [6.06, 8.554, -12.099], [6.454, 0.184, -12.089], [0.918, 7.871, -11.871], [6.475, 4.06, -11.807], [2.323, 1.784, -10.143], [6.007, 10.316, -9.996], [1.848, 6.139, -9.905], [6.313, 1.868, -9.92], [5.858, 5.808, -9.795], [1.908, 9.607, -9.764], [4.183, 2.01, -8.414], [0.298, 2.014, -8.396], [4.012, 10.015, -8.377], [3.847, 6.024, -8.307], [7.888, 6.028, -8.289], [7.921, 10.04, -8.286], [0.082, 0.04, -7.026], [0.025, 3.982, -7.045], [-0.085, 8.042, -6.994], [4.046, 12.02, -7.06], [3.984, 3.971, -7.042], [3.976, 8.053, -7.019], [6.05, 0.013, -5.73], [6.006, 3.994, -5.737], [5.945, 8.001, -5.685], [2.064, 12.014, -5.707], [2.005, 4.001, -5.708], [1.957, 8.012, -5.72], [6.003, 10.005, -4.164], [6.003, 2.001, -4.164], [6.003, 6.003, -4.164], [2.001, 10.005, -4.164], [2.001, 2.001, -4.164], [2.001, 6.003, -4.164], [8.004, 10.005, -2.616], [0.0, 2.001, -2.616], [0.0, 6.003, -2.616], [4.002, 10.005, -2.616], [4.002, 2.001, -2.616], [4.002, 6.003, -2.616], [0.0, 0.0, -1.308], [0.0, 4.002, -1.308], [0.0, 8.004, -1.308], [4.002, 12.006, -1.308], [4.002, 4.002, -1.308], [4.002, 8.004, -1.308], [6.003, 0.0, 0.0], [6.003, 4.002, 0.0], [6.003, 8.004, 0.0], [2.001, 12.006, 0.0], [2.001, 4.002, 0.0], [2.001, 8.004, 0.0], [6.003, 10.005, 1.549], [6.003, 2.001, 1.549], [6.003, 6.003, 1.549], [2.001, 10.005, 1.549], [2.001, 2.001, 1.549], [2.001, 6.003, 1.549], [8.004, 10.005, 3.098], [0.0, 2.001, 3.098], [0.0, 6.003, 3.098], [4.002, 10.005, 3.098], [4.002, 2.001, 3.098], [4.002, 6.003, 3.098], [0.0, 0.0, 4.406], [0.0, 4.002, 4.406], [0.0, 8.004, 4.406], [4.002, 12.006, 4.406], [4.002, 4.002, 4.406], [4.002, 8.004, 4.406], [6.003, -0.006, 5.724], [6.003, 3.998, 5.725], [6.003, 8.001, 5.724], [2.001, 12.0, 5.724], [2.001, 3.998, 5.725], [2.001, 8.001, 5.723], [2.001, 9.999, 7.283], [6.004, 10.0, 7.283], [6.003, 1.993, 7.279], [6.003, 6.001, 7.278], [2.001, 6.001, 7.278], [2.001, 1.992, 7.278], [4.002, 9.995, 8.843], [4.002, 5.992, 8.834], [4.001, 1.994, 8.834], [0.0, 5.992, 8.833], [0.0, 1.99, 8.836], [0.0, 9.994, 8.845], [0.0, 3.991, 10.125], [4.005, 3.992, 10.127], [4.004, 12.005, 10.107], [4.003, 7.984, 10.11], [0.004, 7.983, 10.111], [0.001, 12.002, 10.113], [2.0, 3.988, 11.502], [6.006, 3.985, 11.498], [6.004, 8.031, 11.496], [2.004, 8.031, 11.492], [6.0, 11.952, 11.494], [2.006, 11.948, 11.496], [2.001, 5.973, 12.777], [6.007, 5.969, 12.776], [2.001, 2.001, 12.776], [6.002, 2.002, 12.774], [6.003, 9.991, 12.799], [2.004, 9.988, 12.8], [4.003, 3.984, 12.895], [0.003, 3.984, 12.903], [-0.0, 0.039, 12.858], [0.001, 7.934, 12.862], [4.003, 0.042, 12.866], [4.006, 7.935, 12.865], [6.004, 11.92, 14.794], [2.0, 11.918, 14.795], [6.004, 8.057, 14.793], [2.001, 8.055, 14.793], [4.0, 5.903, 14.856], [3.999, 2.062, 14.861], [0.0, 2.059, 14.858], [0.0, 5.907, 14.858], [0.0, 9.989, 14.847], [4.002, 9.987, 14.847], [6.002, 3.982, 14.974], [2.002, 3.983, 14.972], [-0.001, 3.982, 16.733], [4.004, 3.983, 16.737], [1.999, 9.986, 16.68], [6.0, 9.989, 16.68], [1.999, 2.003, 16.755], [6.003, 2.002, 16.753], [4.001, 8.025, 16.7], [-0.001, 8.028, 16.702], [2.001, 5.965, 16.754], [6.001, 5.968, 16.75], [4.002, 11.949, 16.704], [-0.001, 11.95, 16.705], [2.001, 11.95, 18.718], [5.999, 11.95, 18.717], [4.005, 5.965, 18.71], [-0.001, 5.967, 18.704], [2.0, 8.019, 18.717], [6.002, 8.023, 18.715], [4.001, 2.001, 18.712], [-0.001, 2.004, 18.711], [2.0, 3.982, 18.77], [6.004, 3.983, 18.769], [3.998, 9.984, 18.713], [-0.002, 9.989, 18.711], [4.006, 3.984, 20.611], [-0.003, 3.985, 20.612], [6.0, 9.984, 20.598], [1.998, 9.985, 20.6], [2.002, 2.023, 20.618], [6.0, 2.022, 20.616], [3.998, 8.046, 20.608], [-0.0, 8.05, 20.6], [2.002, 5.936, 20.608], [6.008, 5.94, 20.614], [4.0, 11.928, 20.61], [-0.003, 11.937, 20.606], [2.0, 3.99, 22.487], [6.003, 3.984, 22.49], [4.003, 9.984, 22.473], [-0.008, 9.987, 22.464], [4.01, 2.024, 22.515], [-0.005, 2.02, 22.506], [6.009, 7.996, 22.49], [1.992, 8.0, 22.493], [4.0, 5.953, 22.504], [0.01, 5.953, 22.5], [6.001, 11.963, 22.5], [1.996, 11.964, 22.498], [4.037, 11.959, 24.475], [-0.009, 11.963, 24.484], [6.017, 5.965, 24.514], [1.994, 5.964, 24.52], [4.008, 8.007, 24.47], [-0.011, 8.009, 24.507], [6.013, 1.995, 24.54], [1.97, 2.052, 24.468], [4.022, 4.013, 24.545], [-0.024, 3.974, 24.566], [6.016, 9.973, 24.501], [1.969, 9.989, 24.475]]}}, {"contact_face": "(100)", "contact_strains_percent": [2.4, -4.2], "area_angstrom2": 64.1, "formula": "Ga16In16P33Pt55Ti6", "electron_barrier_eV": 0.91, "hole_barrier_eV": 0.82, "interface_energy_J_per_m2": 0.12, "rough_electron_barriers_at_the_semiconductors_upper_and_lower_faces_from_the_field_in_its_middle_eV": [0.48, 1.35], "k_mesh": [4, 4, 1], "largest_force_eV_per_angstrom": 0.108, "relaxation_settled": true, "thickest_mixed_layer_angstrom": 1.3, "contact_atoms": 61, "contact_atoms_over_3.6_angstrom_from_the_semiconductors": 35, "structure_from_the_learned_potential": {"lattice_angstrom": [[8.004, 0.0, 0.0], [0.0, 8.004, 0.0], [-0.563, -1.39, 37.508]], "species": ["Ti", "Ti", "Pt", "Pt", "Pt", "Pt", "Pt", "Pt", "Pt", "Pt", "Pt", "Pt", "Pt", "Pt", "Pt", "P", "P", "P", "P", "Pt", "Pt", "Pt", "P", "In", "In", "In", "In", "P", "P", "P", "P", "Ga", "Ga", "Ga", "Ga", "P", "P", "P", "P", "In", "In", "In", "In", "P", "P", "P", "P", "Ga", "Ga", "Ga", "Ga", "P", "P", "P", "P", "In", "In", "In", "In", "P", "P", "P", "P", "Ga", "Ga", "Ga", "Ga", "P", "P", "P", "P", "In", "In", "In", "In", "P", "P", "Pt", "P", "P", "Ga", "Ga", "Ga", "Ga", "Pt", "Pt", "Pt", "Pt", "Pt", "Pt", "Pt", "Pt", "Pt", "Pt", "Ti", "Ti", "Pt", "Pt", "Pt", "Pt", "Pt", "Pt", "Pt", "Pt", "Pt", "Pt", "Pt", "Pt", "Ti", "Ti", "Pt", "Pt", "Pt", "Pt", "Pt", "Pt", "Pt", "Pt", "Pt", "Pt", "Pt", "Pt", "Pt", "Pt", "Pt", "Pt"], "cartesian_positions_angstrom": [[4.544, 6.048, -15.993], [0.529, 6.064, -15.955], [4.561, 0.668, -15.996], [0.577, 3.411, -16.0], [4.606, 3.4, -16.005], [0.578, 0.69, -15.978], [2.537, 7.35, -14.646], [2.592, 4.656, -14.642], [6.597, 4.571, -14.493], [6.616, 7.512, -14.474], [2.44, 1.982, -14.305], [7.782, 2.048, -13.679], [5.1, 1.911, -13.656], [4.539, 6.066, -13.322], [0.616, 6.017, -13.188], [3.668, 3.576, -12.938], [7.811, 0.097, -12.457], [7.677, 3.998, -12.459], [4.455, 0.119, -12.353], [2.138, 0.062, -11.941], [1.831, 3.932, -11.691], [5.587, 3.999, -11.676], [6.158, 0.025, -10.963], [2.009, 6.093, -10.087], [2.034, 1.909, -10.002], [6.0, 5.759, -9.759], [6.006, 2.274, -9.718], [0.077, 5.993, -8.352], [3.924, 6.007, -8.338], [0.079, 2.021, -8.319], [3.942, 2.002, -8.291], [-0.009, -0.001, -7.048], [0.066, 4.013, -7.021], [3.991, 7.999, -7.02], [3.971, 4.012, -7.02], [6.001, -0.006, -5.717], [6.019, 4.007, -5.736], [1.986, 8.001, -5.707], [2.017, 4.005, -5.673], [6.003, 6.003, -4.164], [6.003, 2.001, -4.164], [2.001, 6.003, -4.164], [2.001, 2.001, -4.164], [8.004, 6.003, -2.616], [0.0, 2.001, -2.616], [4.002, 6.003, -2.616], [4.002, 2.001, -2.616], [0.0, 0.0, -1.308], [0.0, 4.002, -1.308], [4.002, 8.004, -1.308], [4.002, 4.002, -1.308], [6.003, 0.0, 0.0], [6.003, 4.002, 0.0], [2.001, 8.004, 0.0], [2.001, 4.002, 0.0], [6.003, 6.003, 1.549], [6.003, 2.001, 1.549], [2.001, 6.003, 1.549], [2.001, 2.001, 1.549], [8.004, 6.003, 3.098], [0.0, 2.001, 3.098], [4.002, 6.003, 3.098], [4.002, 2.001, 3.098], [0.0, 0.0, 4.406], [0.0, 4.002, 4.406], [4.002, 8.004, 4.406], [4.002, 4.002, 4.406], [6.007, 0.025, 5.72], [6.005, 3.97, 5.728], [1.998, 8.023, 5.717], [2.0, 3.972, 5.728], [1.596, 1.99, 7.263], [6.416, 1.994, 7.273], [5.997, 6.006, 7.214], [1.981, 6.005, 7.218], [3.988, 6.024, 8.706], [7.988, 5.973, 8.708], [0.02, 1.961, 9.452], [2.498, 1.941, 9.73], [5.526, 1.979, 9.73], [0.019, 4.398, 10.422], [4.026, 4.488, 10.442], [7.998, 7.499, 10.468], [4.003, 7.518, 10.532], [6.015, 0.598, 11.487], [1.98, 0.584, 11.497], [2.088, 3.285, 11.534], [5.979, 3.292, 11.552], [5.998, 5.921, 11.709], [1.929, 5.905, 11.711], [8.013, 2.056, 13.04], [7.988, 7.304, 13.108], [4.009, 2.012, 13.105], [3.985, 7.266, 13.114], [3.999, 4.639, 13.195], [7.999, 4.68, 13.216], [1.996, 3.342, 14.39], [6.01, 3.34, 14.392], [5.994, 5.971, 14.483], [1.994, 5.972, 14.486], [6.002, 0.659, 14.52], [1.993, 0.66, 14.518], [8.0, 4.649, 15.866], [3.999, 4.642, 15.86], [7.998, 7.352, 15.966], [3.998, 7.347, 15.973], [8.001, 1.967, 15.944], [4.0, 1.961, 15.958], [5.999, 0.653, 17.335], [1.998, 0.654, 17.328], [5.999, 3.29, 17.315], [1.996, 3.291, 17.308], [5.999, 6.023, 17.336], [1.996, 6.024, 17.335], [8.001, 1.972, 18.662], [4.0, 1.97, 18.671], [7.995, 7.35, 18.682], [4.005, 7.346, 18.689], [7.976, 4.659, 18.797], [4.016, 4.654, 18.789], [6.015, 0.657, 20.125], [2.004, 0.66, 20.111], [6.007, 3.345, 20.23], [1.993, 3.35, 20.161], [6.001, 5.975, 20.238], [1.994, 5.966, 20.157]]}, "structure_relaxed_in_r2scan": {"lattice_angstrom": [[8.004, 0.0, 0.0], [0.0, 8.004, 0.0], [-0.55, -1.373, 37.522]], "species": ["Ti", "Ti", "Pt", "Pt", "Pt", "Pt", "Pt", "Pt", "Pt", "Pt", "Pt", "Pt", "Pt", "Pt", "Pt", "P", "P", "P", "P", "Pt", "Pt", "Pt", "P", "In", "In", "In", "In", "P", "P", "P", "P", "Ga", "Ga", "Ga", "Ga", "P", "P", "P", "P", "In", "In", "In", "In", "P", "P", "P", "P", "Ga", "Ga", "Ga", "Ga", "P", "P", "P", "P", "In", "In", "In", "In", "P", "P", "P", "P", "Ga", "Ga", "Ga", "Ga", "P", "P", "P", "P", "In", "In", "In", "In", "P", "P", "Pt", "P", "P", "Ga", "Ga", "Ga", "Ga", "Pt", "Pt", "Pt", "Pt", "Pt", "Pt", "Pt", "Pt", "Pt", "Pt", "Ti", "Ti", "Pt", "Pt", "Pt", "Pt", "Pt", "Pt", "Pt", "Pt", "Pt", "Pt", "Pt", "Pt", "Ti", "Ti", "Pt", "Pt", "Pt", "Pt", "Pt", "Pt", "Pt", "Pt", "Pt", "Pt", "Pt", "Pt", "Pt", "Pt", "Pt", "Pt"], "cartesian_positions_angstrom": [[4.522, 6.055, -16.016], [0.515, 6.057, -15.967], [4.556, 0.666, -16.03], [0.544, 3.404, -16.026], [4.596, 3.405, -16.028], [0.553, 0.684, -15.986], [2.512, 7.341, -14.692], [2.556, 4.654, -14.692], [6.594, 4.588, -14.517], [6.588, 7.529, -14.482], [2.422, 1.964, -14.315], [7.749, 2.051, -13.654], [5.047, 1.914, -13.693], [4.519, 6.034, -13.353], [0.606, 6.016, -13.25], [3.662, 3.62, -12.982], [7.842, 0.092, -12.45], [7.662, 4.011, -12.475], [4.49, 0.104, -12.394], [2.176, 0.054, -11.955], [1.835, 3.961, -11.709], [5.576, 3.97, -11.673], [6.181, 0.01, -10.976], [2.036, 6.113, -10.077], [2.044, 1.905, -10.022], [6.018, 5.738, -9.764], [6.016, 2.259, -9.697], [0.094, 5.987, -8.354], [3.945, 6.007, -8.338], [0.102, 2.022, -8.318], [3.942, 2.007, -8.292], [-0.006, -0.003, -7.051], [0.073, 4.01, -7.015], [3.997, 8.001, -7.018], [3.978, 4.013, -7.015], [6.006, -0.004, -5.716], [6.024, 4.008, -5.732], [1.99, 8.002, -5.707], [2.023, 4.006, -5.668], [6.003, 6.003, -4.164], [6.003, 2.001, -4.164], [2.001, 6.003, -4.164], [2.001, 2.001, -4.164], [8.004, 6.003, -2.616], [0.0, 2.001, -2.616], [4.002, 6.003, -2.616], [4.002, 2.001, -2.616], [0.0, 0.0, -1.308], [0.0, 4.002, -1.308], [4.002, 8.004, -1.308], [4.002, 4.002, -1.308], [6.003, 0.0, 0.0], [6.003, 4.002, 0.0], [2.001, 8.004, 0.0], [2.001, 4.002, 0.0], [6.003, 6.003, 1.549], [6.003, 2.001, 1.549], [2.001, 6.003, 1.549], [2.001, 2.001, 1.549], [8.004, 6.003, 3.098], [0.0, 2.001, 3.098], [4.002, 6.003, 3.098], [4.002, 2.001, 3.098], [0.0, 0.0, 4.406], [0.0, 4.002, 4.406], [4.002, 8.004, 4.406], [4.002, 4.002, 4.406], [6.004, 0.026, 5.725], [6.003, 3.983, 5.726], [1.999, 8.025, 5.722], [2.001, 3.984, 5.724], [1.662, 2.003, 7.266], [6.359, 2.007, 7.272], [5.999, 6.008, 7.229], [1.979, 6.007, 7.23], [3.989, 6.024, 8.713], [7.989, 5.954, 8.725], [0.015, 1.963, 9.356], [2.467, 1.963, 9.734], [5.573, 1.996, 9.744], [0.018, 4.408, 10.487], [4.021, 4.553, 10.52], [7.994, 7.477, 10.497], [3.998, 7.49, 10.57], [6.02, 0.603, 11.502], [1.967, 0.59, 11.496], [2.09, 3.284, 11.587], [5.963, 3.294, 11.609], [6.008, 5.933, 11.737], [1.932, 5.915, 11.732], [8.011, 2.021, 13.038], [7.994, 7.277, 13.132], [4.006, 1.992, 13.116], [3.985, 7.253, 13.143], [4.0, 4.641, 13.247], [7.997, 4.665, 13.256], [1.994, 3.339, 14.387], [6.008, 3.339, 14.393], [5.993, 5.96, 14.51], [1.995, 5.96, 14.511], [6.005, 0.65, 14.518], [1.991, 0.652, 14.527], [8.0, 4.646, 15.879], [3.994, 4.642, 15.881], [7.996, 7.348, 15.983], [3.999, 7.347, 15.988], [7.999, 1.959, 15.949], [4.001, 1.956, 15.963], [6.0, 0.657, 17.337], [1.998, 0.658, 17.337], [5.997, 3.289, 17.31], [1.992, 3.292, 17.308], [5.998, 6.021, 17.35], [1.994, 6.021, 17.347], [8.001, 1.98, 18.665], [4.0, 1.977, 18.668], [7.999, 7.36, 18.69], [4.006, 7.357, 18.69], [7.962, 4.664, 18.789], [4.032, 4.663, 18.788], [6.016, 0.666, 20.138], [2.007, 0.671, 20.128], [6.007, 3.361, 20.237], [1.996, 3.364, 20.138], [6.008, 5.982, 20.248], [1.993, 5.971, 20.137]]}}, {"contact_face": "(110)", "contact_strains_percent": [-3.5, -4.2], "area_angstrom2": 64.1, "formula": "Ga17In16P35Pt53Ti6", "electron_barrier_eV": 0.99, "hole_barrier_eV": 0.75, "interface_energy_J_per_m2": -0.08, "rough_electron_barriers_at_the_semiconductors_upper_and_lower_faces_from_the_field_in_its_middle_eV": [0.73, 1.24], "k_mesh": [4, 4, 1], "largest_force_eV_per_angstrom": 0.082, "relaxation_settled": true, "thickest_mixed_layer_angstrom": 2.0, "contact_atoms": 59, "contact_atoms_over_3.6_angstrom_from_the_semiconductors": 27, "structure_from_the_learned_potential": {"lattice_angstrom": [[8.004, 0.0, 0.0], [0.0, 8.004, 0.0], [3.395, -2.8, 37.677]], "species": ["Pt", "Pt", "Pt", "Pt", "Pt", "Pt", "Pt", "Pt", "Pt", "P", "P", "P", "Pt", "P", "Pt", "Pt", "Pt", "Pt", "Pt", "In", "In", "In", "In", "P", "P", "P", "P", "Ga", "Ga", "Ga", "Ga", "P", "P", "P", "P", "In", "In", "In", "In", "P", "P", "P", "P", "Ga", "Ga", "Ga", "Ga", "P", "P", "P", "P", "In", "In", "In", "In", "P", "P", "P", "P", "Ga", "Ga", "Ga", "Ga", "P", "P", "P", "P", "In", "In", "In", "In", "P", "P", "P", "P", "Ga", "Ga", "Ga", "Ga", "Pt", "P", "Pt", "Pt", "Pt", "Ga", "Pt", "P", "Pt", "P", "Pt", "Pt", "Pt", "Pt", "Pt", "Pt", "Pt", "Pt", "Ti", "Ti", "Ti", "Pt", "Pt", "Pt", "Pt", "Pt", "Pt", "Pt", "Pt", "Pt", "Pt", "Pt", "Pt", "Pt", "Pt", "Pt", "Pt", "Pt", "Pt", "Ti", "Ti", "Ti", "Pt", "Pt", "Pt", "Pt", "Pt", "Pt"], "cartesian_positions_angstrom": [[6.782, 0.461, -14.521], [1.463, 8.424, -14.671], [4.106, 3.083, -14.578], [1.411, 5.784, -14.442], [4.109, 5.73, -14.524], [4.1, 8.395, -14.482], [1.427, 3.062, -14.466], [6.765, 3.127, -14.488], [6.727, 5.809, -14.326], [7.992, 2.364, -12.668], [4.172, 4.297, -12.514], [0.05, 6.15, -12.487], [2.925, 6.354, -12.137], [4.2, 8.216, -12.203], [3.006, 2.167, -12.287], [1.004, 8.326, -11.99], [1.215, 4.22, -11.795], [6.363, 4.085, -11.838], [6.349, -0.171, -11.754], [5.976, 5.917, -9.919], [6.002, 2.005, -10.105], [1.938, 5.911, -9.742], [1.926, 2.158, -9.872], [4.017, 5.98, -8.299], [4.03, 2.008, -8.404], [7.938, 6.029, -8.264], [7.933, 2.016, -8.347], [-0.006, 0.037, -7.01], [-0.008, 3.998, -7.013], [4.011, 8.031, -7.052], [4.021, 3.966, -7.023], [5.994, 0.01, -5.708], [6.006, 3.995, -5.697], [2.013, 8.013, -5.722], [2.009, 3.992, -5.718], [6.003, 6.003, -4.164], [6.003, 2.001, -4.164], [2.001, 6.003, -4.164], [2.001, 2.001, -4.164], [8.004, 6.003, -2.616], [0.0, 2.001, -2.616], [4.002, 6.003, -2.616], [4.002, 2.001, -2.616], [0.0, 0.0, -1.308], [0.0, 4.002, -1.308], [4.002, 8.004, -1.308], [4.002, 4.002, -1.308], [6.003, 0.0, 0.0], [6.003, 4.002, 0.0], [2.001, 8.004, 0.0], [2.001, 4.002, 0.0], [6.003, 6.003, 1.549], [6.003, 2.001, 1.549], [2.001, 6.003, 1.549], [2.001, 2.001, 1.549], [8.004, 6.003, 3.098], [0.0, 2.001, 3.098], [4.002, 6.003, 3.098], [4.002, 2.001, 3.098], [0.0, 0.0, 4.406], [0.0, 4.002, 4.406], [4.002, 8.004, 4.406], [4.002, 4.002, 4.406], [5.996, 0.015, 5.707], [5.994, 3.987, 5.706], [2.007, 8.001, 5.694], [2.014, 3.99, 5.752], [6.082, 6.003, 7.211], [2.056, 6.032, 7.264], [5.916, 2.008, 7.285], [1.975, 1.955, 7.292], [4.11, 6.112, 8.772], [7.92, 1.931, 8.801], [0.048, 5.992, 8.8], [3.911, 1.945, 9.0], [0.324, 3.958, 9.972], [4.206, 4.153, 10.014], [7.864, 7.949, 10.218], [4.453, 7.925, 10.355], [2.352, 2.722, 10.859], [1.995, 0.262, 11.434], [6.23, 0.15, 12.122], [7.872, 4.189, 12.337], [4.933, 4.316, 12.314], [2.407, 4.583, 12.525], [3.588, 6.944, 12.691], [6.319, 2.416, 12.781], [0.818, 6.782, 12.907], [6.435, 5.988, 12.938], [0.742, 1.592, 12.925], [3.926, 1.782, 12.999], [2.172, 3.182, 14.718], [4.756, 5.536, 14.814], [7.328, 2.862, 14.87], [5.034, 0.259, 14.9], [2.218, 0.327, 14.907], [7.516, 5.63, 14.98], [7.572, 0.254, 15.036], [2.156, 5.747, 15.056], [4.761, 2.93, 15.11], [3.47, 4.293, 16.895], [6.169, 1.615, 16.958], [0.872, 6.987, 16.96], [3.506, 1.642, 16.999], [6.208, 6.97, 17.016], [0.837, 4.302, 16.955], [6.133, 4.279, 16.983], [0.829, 1.633, 16.961], [3.526, 6.95, 16.97], [7.533, 5.632, 19.07], [2.183, 2.965, 19.096], [4.868, 0.299, 19.087], [2.178, 0.278, 19.094], [4.822, 5.601, 19.069], [7.503, 2.944, 19.071], [4.831, 2.953, 19.107], [7.53, 0.292, 19.131], [2.178, 5.613, 19.118], [6.222, 1.622, 21.083], [0.857, 6.942, 21.119], [3.498, 4.292, 21.158], [6.135, 4.21, 21.093], [0.84, 1.576, 21.132], [3.45, 6.933, 21.088], [3.605, 1.694, 21.156], [6.24, 6.998, 21.088], [0.89, 4.333, 21.144]]}, "structure_relaxed_in_r2scan": {"lattice_angstrom": [[8.004, 0.0, 0.0], [0.0, 8.004, 0.0], [3.351, -2.924, 37.829]], "species": ["Pt", "Pt", "Pt", "Pt", "Pt", "Pt", "Pt", "Pt", "Pt", "P", "P", "P", "Pt", "P", "Pt", "Pt", "Pt", "Pt", "Pt", "In", "In", "In", "In", "P", "P", "P", "P", "Ga", "Ga", "Ga", "Ga", "P", "P", "P", "P", "In", "In", "In", "In", "P", "P", "P", "P", "Ga", "Ga", "Ga", "Ga", "P", "P", "P", "P", "In", "In", "In", "In", "P", "P", "P", "P", "Ga", "Ga", "Ga", "Ga", "P", "P", "P", "P", "In", "In", "In", "In", "P", "P", "P", "P", "Ga", "Ga", "Ga", "Ga", "Pt", "P", "Pt", "Pt", "Pt", "Ga", "Pt", "P", "Pt", "P", "Pt", "Pt", "Pt", "Pt", "Pt", "Pt", "Pt", "Pt", "Ti", "Ti", "Ti", "Pt", "Pt", "Pt", "Pt", "Pt", "Pt", "Pt", "Pt", "Pt", "Pt", "Pt", "Pt", "Pt", "Pt", "Pt", "Pt", "Pt", "Pt", "Ti", "Ti", "Ti", "Pt", "Pt", "Pt", "Pt", "Pt", "Pt"], "cartesian_positions_angstrom": [[6.747, 0.587, -14.58], [1.432, 8.735, -14.526], [4.26, 3.233, -14.525], [1.456, 6.044, -14.344], [4.141, 5.894, -14.68], [4.091, 8.531, -14.531], [1.607, 3.365, -14.648], [6.956, 3.255, -14.407], [6.76, 5.932, -14.413], [7.945, 1.718, -12.893], [4.3, 3.995, -12.368], [0.017, 5.978, -12.454], [3.23, 6.009, -12.114], [4.266, 8.057, -12.301], [3.024, 2.023, -12.393], [1.262, 7.924, -11.805], [1.211, 4.012, -11.866], [6.43, 4.216, -11.748], [6.439, 0.004, -11.755], [5.933, 6.101, -9.901], [6.034, 2.11, -10.063], [1.81, 5.98, -9.844], [1.908, 2.042, -9.932], [3.923, 6.008, -8.353], [4.004, 2.02, -8.434], [7.897, 6.004, -8.247], [7.952, 2.01, -8.334], [-0.02, 0.022, -7.004], [-0.02, 3.988, -6.996], [3.982, 8.037, -7.071], [3.992, 3.988, -7.061], [5.971, 0.008, -5.715], [5.975, 3.996, -5.707], [1.998, 8.015, -5.717], [2.002, 3.998, -5.714], [6.003, 6.003, -4.164], [6.003, 2.001, -4.164], [2.001, 6.003, -4.164], [2.001, 2.001, -4.164], [8.004, 6.003, -2.616], [0.0, 2.001, -2.616], [4.002, 6.003, -2.616], [4.002, 2.001, -2.616], [0.0, 0.0, -1.308], [0.0, 4.002, -1.308], [4.002, 8.004, -1.308], [4.002, 4.002, -1.308], [6.003, 0.0, 0.0], [6.003, 4.002, 0.0], [2.001, 8.004, 0.0], [2.001, 4.002, 0.0], [6.003, 6.003, 1.549], [6.003, 2.001, 1.549], [2.001, 6.003, 1.549], [2.001, 2.001, 1.549], [8.004, 6.003, 3.098], [0.0, 2.001, 3.098], [4.002, 6.003, 3.098], [4.002, 2.001, 3.098], [0.0, 0.0, 4.406], [0.0, 4.002, 4.406], [4.002, 8.004, 4.406], [4.002, 4.002, 4.406], [5.993, 0.003, 5.703], [5.994, 3.978, 5.71], [2.007, 7.991, 5.698], [2.016, 3.979, 5.765], [6.095, 5.989, 7.21], [2.052, 6.026, 7.274], [5.892, 1.993, 7.272], [1.981, 1.932, 7.3], [4.122, 6.087, 8.78], [7.903, 1.904, 8.776], [0.05, 5.967, 8.822], [3.919, 1.891, 9.022], [0.351, 3.905, 9.974], [4.204, 4.115, 10.003], [7.831, 7.942, 10.196], [4.547, 7.886, 10.338], [2.378, 2.752, 10.953], [1.936, 0.308, 11.484], [6.262, 0.146, 12.172], [7.892, 4.213, 12.33], [4.962, 4.389, 12.292], [2.445, 4.57, 12.636], [3.576, 7.058, 12.616], [6.334, 2.464, 12.798], [0.854, 6.766, 12.956], [6.459, 5.998, 12.992], [0.7, 1.575, 12.977], [3.991, 1.824, 13.044], [2.161, 3.167, 14.783], [4.721, 5.603, 14.776], [7.333, 2.958, 14.888], [5.019, 0.301, 14.96], [2.208, 0.334, 14.962], [7.479, 5.707, 15.038], [7.549, 0.343, 15.12], [2.128, 5.762, 15.118], [4.763, 2.98, 15.138], [3.476, 4.334, 16.882], [6.177, 1.694, 17.001], [0.88, 7.037, 17.016], [3.507, 1.685, 17.07], [6.213, 7.041, 17.127], [0.829, 4.34, 17.022], [6.122, 4.353, 17.066], [0.838, 1.691, 17.037], [3.544, 6.987, 17.047], [7.546, 5.698, 19.137], [2.178, 2.997, 19.193], [4.871, 0.361, 19.169], [2.199, 0.319, 19.179], [4.84, 5.671, 19.16], [7.5, 3.017, 19.158], [4.83, 3.021, 19.201], [7.534, 0.372, 19.236], [2.201, 5.645, 19.199], [6.214, 1.695, 21.185], [0.898, 6.994, 21.165], [3.487, 4.344, 21.266], [6.062, 4.31, 21.239], [0.87, 1.586, 21.261], [3.482, 6.992, 21.208], [3.602, 1.773, 21.266], [6.298, 7.047, 21.214], [0.864, 4.372, 21.218]]}}], "notes_on_the_results": {"notes": ["in cell 1 the two interfaces together are rich in the semiconductor's anions, as the search could choose among a face's endings and add atoms; a real contact with fewer to draw on could have another barrier", "in 1 of its 3 cells the two crystals have mixed, so the interface isn't abrupt: the barrier there is that of the mixed layer found, and not of the contact's own crystal and face, and the interface energy includes the heat of that reaction, as far as this thin cell and short search let it go", "the search could add or remove atoms at the chemical potentials given, as if from a reservoir, and the interface energy includes what that gained; had the two crystals been their only source, with pure elements left over or the alloy's proportions shifted, the same cells would give 0.32 J/m², or less if those elements reacted in turn", "along (001) this ordered alloy is a stack of pure planes, and the search tried only three of each face's four endings, so which parent compound's layer meets the contact, and a surplus of up to a plane, may come from that limit or from only a slight preference"]}, "run_times": ["structure search with the learned potential PET-MAD, 3 runs (126 to 208 atoms): 809 to 1,208 s each on 16 vCPUs (AMD EPYC).", "r²SCAN relaxation in our DFT code (208 atoms): 253 s on 60 vCPUs (Intel Xeon).", "r²SCAN single point in our DFT code (208 atoms): 865 s on 60 vCPUs (Intel Xeon).", "r²SCAN relaxation in our DFT code, 2 runs (126 to 127 atoms): 120 to 252 s each on 16 vCPUs (AMD EPYC, Intel Xeon).", "r²SCAN single point in our DFT code, 2 runs (126 to 127 atoms): 204 to 343 s each on 16 vCPUs (AMD EPYC)."]}